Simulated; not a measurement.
{"formula": "PtSn", "space_group": "P6_3/mmc", "property": "lattice thermal conductivity", "of": {"temperature_K": 600}, "method": {"name": "the phonons' Boltzmann equation with three-phonon, four-phonon and isotope scattering but none by electrons, and wave-like tunnelling between branches, on forces from r²SCAN", "program": "The DFT code, phono3py 4.13 and FourPhonon 1.3, with our own scripts for the force constants", "known_error": "In our test on six metals, against the lattice's part in published calculations that have the electrons' scattering, three came within 15% and three were about 2 to 4 times too high, and four carbides and nitrides that we checked for their high values were 4 to 9 times too high."}, "notes": ["The conductivity is a mean over directions, for the perfect lattice as it is at 0 K, whether or not that survives to this temperature.", "The force constants were fitted to the forces in 84 randomly displaced supercells, without the long-range forces of Born charges, which need a gap.", "In r²SCAN the crystal has no gap, or one of under 0.1 eV. Heat that electrons carry, which is most of a good metal's, is left out, and so is their scattering of phonons. In our test, InAs, InSb and black phosphorus, whose calculated gaps are under 0.1 eV, came within 13% of their measured conductivities. Cu, TiC and θ-TaN came within 15% of the lattice's part in published calculations that have that scattering, but W was 4 times as high. Al was about 2 to 3.5 times as high as published even without it.", "The strongest bonds set the cubic forces' share, which says little of a loosely held atom.", "The carriers' medians are weighted by the heat that each mode carries, and that of the free path needn't be the product of the other two. These medians follow whichever modes still carry the heat, so more scattering can raise them.", "Branches are counted from the lowest at each wavevector.", "The phonons' mesh has 3,757 wavevectors, and a listed mode's share of the heat is that of all its equivalent wavevectors together. The modes nearest Γ also stand for the longer waves that the mesh misses, so their shares, and those of the lowest frequencies, depend on the mesh. The four-phonon rates are sampled at random, so the lifetime and share of a mode that is scattered mostly that way can be far off.", "Tunnelling between branches is in the conductivity, and is left out of the shares of the heat and of the medians. Tunnelling isn't calculated again for any figure in grains, with one isotope or without four-phonon scattering.", "The grains' walls are taken to scatter every phonon.", "The heat capacity and the diffusivity too are the vibrations' alone.", "The supercells' electrons are smeared by 0.2 eV, which weakens any anomaly that comes from the Fermi surface.", "Wavevectors q are in the reciprocal axes of the conventional cell.", "The values leave out spin–orbit coupling."], "caution": "Some of these results are doubtful; see the notes after them.", "values": {"conductivity_W_per_m_K": 2.0, "conductivity_by_axis_W_per_m_K": {"a": 1.9, "b": 1.9, "c": 2.2}, "isotopically_pure_conductivity_W_per_m_K": 2.0, "conductivity_in_100_nm_grains_W_per_m_K": 1.5, "lattice_thermal_diffusivity_mm2_per_s": 0.97, "isochoric_heat_capacity_MJ_per_m3_K": 2.03, "heat_carriers": {"median_free_path_nm": 17, "median_speed_km_per_s": 1.7, "median_lifetime_ps": 7.0, "percent_of_heat_capacity_that_carries_half_the_heat": 1.1}, "frequency_below_which_heat_is_carried_cm-1": {"50%": 41, "90%": 101}, "percent_of_heat_by_frequency_cm-1": {"0 to 20": 14, "20 to 40": 33, "40 to 60": 24, "60 to 80": 12, "80 to 100": 7, "100 to 120": 4, "120 to 140": 3, "over 140": 3}, "percent_of_heat_by_branch": {"1": 28, "2": 20, "3": 31, "4": 5, "5": 9, "6": 2, "7 to 12": 5}, "modes_that_carry_the_most_heat": [{"branch": 3, "at": "q = (1/17, 0, 0)", "equivalent_wavevectors": 6, "frequency_cm-1": 21, "speed_km_per_s": 3.8, "lifetime_ps": 53, "percent_of_heat": 6.3}, {"branch": 3, "at": "q = (0, 0, 1/13)", "equivalent_wavevectors": 2, "frequency_cm-1": 21, "speed_km_per_s": 4.5, "lifetime_ps": 78, "percent_of_heat": 4.0}, {"branch": 2, "at": "q = (1/17, 0, 1/13)", "equivalent_wavevectors": 12, "frequency_cm-1": 17, "speed_km_per_s": 2.2, "lifetime_ps": 49, "percent_of_heat": 3.3}, {"branch": 3, "at": "q = (1/17, 0, 1/13)", "equivalent_wavevectors": 12, "frequency_cm-1": 30, "speed_km_per_s": 4.1, "lifetime_ps": 14, "percent_of_heat": 3.3}, {"branch": 1, "at": "q = (1/17, 0, 0)", "equivalent_wavevectors": 6, "frequency_cm-1": 8, "speed_km_per_s": 1.4, "lifetime_ps": 190, "percent_of_heat": 3.2}, {"branch": 3, "at": "q = (1/17, 1/17, 0)", "equivalent_wavevectors": 6, "frequency_cm-1": 36, "speed_km_per_s": 3.6, "lifetime_ps": 31, "percent_of_heat": 2.4}, {"branch": 1, "at": "q = (1/17, 0, 1/13)", "equivalent_wavevectors": 12, "frequency_cm-1": 13, "speed_km_per_s": 1.9, "lifetime_ps": 33, "percent_of_heat": 1.6}, {"branch": 3, "at": "q = (2/17, 0, 0)", "equivalent_wavevectors": 6, "frequency_cm-1": 41, "speed_km_per_s": 3.5, "lifetime_ps": 23, "percent_of_heat": 1.5}], "heat_capacity_weighted_anharmonic_linewidth_percent_of_frequency": 5.4, "cubic_forces_at_classical_thermal_displacements_percent_of_harmonic": 29, "four_phonon_percent_of_heat_carrying_phonons_scattering": 16, "tunnelling_percent_of_conductivity": 5}, "structure": {"cell": {"a": 4.138, "c": 5.475}, "sites": [["Pt", "2a", 0, 0, 0], ["Sn", "2c", "1/3", "2/3", 0.25]], "relaxed_in": "r²SCAN", "starting_structure": "a measured one from the Crystallography Open Database"}, "ground_state": {"method": "r²SCAN", "program": "dft", "energy_above_hull_meV_per_atom": 0, "magnetic_order": "none"}, "notes_on_the_results": {"notes": ["Its phonons live so long that scattering by electrons, which is left out, may well dominate. So the conductivity may be several times too high, and fall too fast with temperature.", "The conductivity would be 19% higher without four-phonon scattering, and 1% lower in the relaxation-time approximation.", "Our own correction for the longest sound waves, which phono3py's mesh samples poorly, gives 10% of the conductivity.", "At 600 K its phonons are strongly damped. Heat then also shifts their frequencies, which is left out, and can change the value by a third or more.", "A separate calculation of its harmonic spectrum, by frozen waves, found no imaginary mode at its own wavevectors."]}, "run_times": {"this_property": ["Drawing of randomly displaced supercells: 1 s on 4 vCPUs (AMD EPYC).", "r²SCAN single point, 84 runs: from 8 s (16 atoms, 4×4×4 k-mesh) to 62 s (32 atoms, 80 k-points) on 16 vCPUs, summing to 30 min.", "r²SCAN single point, 4 runs (16 atoms, 48 k-points): 51 to 57 s each on 4 vCPUs, summing to 3.6 min.", "phono3py and FourPhonon, phonon Boltzmann transport with three-phonon scattering and randomly sampled four-phonon processes, after a fit of force constants to given forces (4 atoms, 3,757 three-phonon q-points): 3.6 min on 16 vCPUs (AMD EPYC).", "Together these used 9.1 vCPU-hours."]}}